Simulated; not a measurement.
{"formula": "AlSBr", "space_group": "C2/m", "property": "band gap", "method": {"name": "HSE06, without phonons or spin–orbit coupling, but for the values that name the coupling", "program": "dft", "known_error": "In our tests on crystals other than halides to which it gave 4 to 6 eV, HSE06 missed 14 measured band gaps by 0.4 eV on average, nearly always too narrow, and 28 edges of absorption by as much, either way."}, "notes": ["HSE06's band edges were sought on its k-mesh, at points where the ground state's bands lie at or near their edges, and where its own levels pointed to a narrower gap. So a place that symmetry doesn't fix is usually taken from those bands, and is only rough.", "Coordinates of k are in the reciprocal axes of the conventional cell."], "structure": {"cell": {"a": 14.005, "b": 3.695, "c": 6.666, "beta": 115.66}, "sites": [["Al", "4i", 0.1744, 0, 0.0446], ["S", "4i", 0.3577, 0, 0.1791], ["Br", "4i", 0.1122, 0, 0.3046]], "relaxed_in": "r²SCAN+rVV10", "starting_structure": "a calculated one from the Alexandria database"}, "values": {"band_gap_eV": 4.29, "gap_type": "direct", "valence_top_at": "near k = (0.49, 0, 0.08)", "conduction_bottom_at": "near k = (0.49, 0, 0.08)", "least_direct_gap_eV": 4.29, "band_gap_with_spin_orbit_eV": 4.21}, "ground_state": {"method": "r²SCAN+rVV10", "program": "dft", "energy_above_hull_meV_per_atom": 15, "band_gap_eV": 3.68, "magnetic_order": "none"}, "notes_on_the_results": {"notes": ["The valence bands are as high at Γ, to within 0.01 eV.", "The gap with spin–orbit coupling is HSE06's, less the 0.08 eV that the coupling takes from the gap in r²SCAN on this structure.", "The remaining notes are on the crystal's structure and ground state.", "The crystal lies 15 meV per atom above another structure of this formula, one from Alexandria in space group Pca2_1."]}, "run_times": {"this_property": ["HSE06 single point with band energies (6 atoms, 36 k-points, bands at 4 k-points): 10 s on 16 vCPUs (Intel Xeon).", "r²SCAN single point, 2 runs (6 atoms): 7 s (240 k-points) and 10 s (60 k-points) on 4 vCPUs (Intel Xeon).", "r²SCAN single point with band energies, 3 runs (6 atoms, 60 k-points): from 5 s (bands at 11 k-points) to 17 s (bands at 112 k-points) on 4 vCPUs (Intel Xeon), summing to 34 s.", "r²SCAN+SOC single point with band energies (6 atoms, 60 k-points, with a search for the band edges over many further k-points): 13 s on 16 vCPUs (Intel Xeon).", "Together these used 9.5 vCPU-minutes.", "Of these, the runs added for a study of the band edges with spin–orbit coupling (methods run: r²SCAN, r²SCAN+SOC) used 6.9 vCPU-minutes.", "A calculation may also rest on runs that weren't added for it."]}}